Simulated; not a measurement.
{"formula": "Cu2FeSiS4", "space_group": "I-42m", "property": "orbital make-up of the electronic states", "method": {"name": "r²SCAN, with Löwdin's projections of the states", "program": "our DFT code", "known_error": "In our tests on 61 crystals, our DFT code and VASP agreed within 0.05 eV on a centre and 1 point on a share nine times in ten, but another choice of orbitals often changes a share by 10 to 60% of itself, and typically moves a centre by 0.1 eV, or by 0.3 for an early metal's d and 0.7 for a metal's p."}, "notes": ["Our DFT code projects the states on free atoms' orbitals, made orthogonal by Löwdin's method, and our own script averages over energy, so counts and shares are approximate.", "A shell's centre is the mean energy of the middle 80% of its filled states, over all its element's atoms, and its marks are the means around their 10% and 90% points. Its count includes its share of the bonds, so a formally empty shell has one too.", "Energies are from the valence-band top, and states are counted down to −12 eV, or −17 for Si 3p and S 3p. A shell may have gaps between its marks, so its centre is a mean and needn't be a level. Weight in a distant band can pull a mark far out, and the centre too.", "The shares of the highest filled and the lowest empty state are means over any states that are degenerate with them. Those within 0.3 eV can differ, since a flatter band nearby can outweigh that state.", "The rest of the states lies in shells that aren't named, such as most elements' outer s, or in no orbital, as between the atoms. Most metals' empty p shells aren't projected on, so their neighbours' counts and shares take in part of that weight.", "The remaining notes are on the crystal's structure and ground state.", "r²SCAN can choose the wrong magnetic order, or give one to a crystal that really has none."], "caution": "The crystal's structure or ground state is in some doubt; see the notes after the results.", "structure": {"cell": {"a": 5.263, "c": 10.304}, "sites": [["Cu", "4d", 0, 0.5, 0.25], ["Fe", "2a", 0, 0, 0], ["Si", "2b", 0, 0, 0.5], ["S", "8i", 0.2349, 0.2349, 0.378]], "relaxed_in": "r²SCAN", "starting_structure": "a calculated one from the Alexandria database"}, "values": {"filled_shells": {"Cu 3d": {"electrons_per_atom": 9.7, "centre_eV": -1.87, "lower_mark_eV": -4.0, "upper_mark_eV": -0.7}, "Fe 3d": {"electrons_per_atom": 6.4, "centre_eV": -2.85, "lower_mark_eV": -5.1, "upper_mark_eV": -0.3}, "Si 3p": {"electrons_per_atom": 2.2, "centre_eV": null, "lower_mark_eV": null, "upper_mark_eV": -2.6}, "S 3p": {"electrons_per_atom": 4.8, "centre_eV": -4.29, "lower_mark_eV": -6.7, "upper_mark_eV": -1.0}}, "shares_within_0.3_eV_of_the_valence_band_top_percent": {"Fe 3d": 45, "Cu 3d": 26, "S 3p": 23, "Si 3p": 1, "the rest": 5}, "shares_within_0.3_eV_of_the_conduction_band_bottom_percent": {"Fe 3d": 81, "S 3p": 8, "Cu 3d": 4, "Si 3p": 1, "the rest": 6}, "shares_of_the_highest_filled_state_percent": {"Fe 3d": 68, "Cu 3d": 12, "S 3p": 11, "Si 3p": 2, "the rest": 6}, "shares_of_the_lowest_empty_state_percent": {"Fe 3d": 87, "S 3p": 2, "Si 3p": 1, "Cu 3d": 1, "the rest": 8}}, "ground_state": {"method": "r²SCAN", "program": "our DFT code", "energy_above_hull_meV_per_atom": 0, "magnetic_order": "antiferromagnetic"}, "notes_on_the_results": {"notes": ["Part of Si 3p lies far down, among the s bands, which pull its lower mark down to −14.1 eV, and can pull its centre too, which comes out at −7.81 eV, so neither is given as a value.", "The remaining notes are on the crystal's structure and ground state.", "Without a U, the gap in r²SCAN of a compound with moments on an open d shell can be several times too narrow."]}, "run_times": {"this_property": ["Our DFT code, r²SCAN single point with density of states (16 atoms, 6×6×6 k-mesh, 12×12×12 k-mesh for the density of states, spin-polarised): 3.1 min on 16 vCPUs (AMD EPYC)."]}}